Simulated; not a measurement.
{"formula": "La2MoO6", "space_group": "I-42m", "property": "core-level binding energy in X-ray photoemission", "of": {"line": "O 1s"}, "method": {"name": "HSE06 without the valence electrons' spin–orbit coupling, with a core electron taken out of one atom in a supercell of 72 atoms, and the valence electrons relaxed (ΔSCF)", "program": "dft", "known_error": "In our tests without moments, this calculation in HSE06 missed 25 measured lines of B to Ti by 0.45 eV on average, mostly on the low side."}, "notes": ["The hole leaves the supercell charged. The DFT code adds 0.42 eV for its periodic images, with the electrons' permittivity of 3.9 that it gives in r²SCAN.", "Counted from the valence band's top, an energy tells as much of that top as of the atom's charge, and a spectrum that is counted from the Fermi level would lie higher.", "The sites of O are numbered as the structure lists them, and a value without a site is the mean over its atoms.", "The energies are the calculation's own, with no measured line to set their scale. In the supercell, the DFT code's search for a lower state of the electrons was off. Satellites, vibrations and surfaces are left out.", "The remaining notes are on the crystal's structure and ground state.", "A real form can lie above another if it is made at high pressure or temperature. DFT can also misrank two forms, as r²SCAN puts rutile above anatase, and hcp Co above bcc.", "In a wide-gap oxide of Ti, V, Nb, Ta, Mo or W, the gap in r²SCAN is typically 0 to 15% below the measured edge of absorption, by our tests."], "caution": "The crystal's structure or ground state is in some doubt; see the notes after the results.", "values": {"binding_energy_from_the_valence_band_top_eV": 526.47, "binding_energy_from_the_valence_band_top_by_site_eV": {"O1": 525.65, "O2": 526.88}, "counted_from": "the valence band's top"}, "structure": {"cell": {"a": 4.289, "c": 16.211}, "sites": [["La", "4e", 0, 0, 0.3202], ["Mo", "2a", 0, 0, 0], ["O", "4d", 0, 0.5, 0.25], ["O", "8i", 0.231, 0.231, 0.0662]], "relaxed_in": "r²SCAN", "starting_structure": "a calculated one from the Materials Project"}, "ground_state": {"method": "r²SCAN", "program": "dft", "energy_above_hull_meV_per_atom": 84, "magnetic_order": "none"}, "notes_on_the_results": {"notes": ["The same calculation in plain r²SCAN gives a mean of 527.82 eV. Part of that difference is the core's own, and alike in all of the element's crystals.", "The remaining notes are on the crystal's structure and ground state.", "The crystal lies 84 meV per atom above another structure of this formula, one from the Materials Project in space group I4_1/acd."]}, "run_times": {"this_property": ["HSE06 single point (9 atoms, 72 k-points): 16 s on 16 vCPUs (AMD EPYC).", "r²SCAN DFPT permittivity and Born charges with their ground state (9 atoms, 64 k-points, 64-point k-mesh for the density and further k-points of its own for the field's response): 14 s on 4 vCPUs (Intel Xeon).", "pydefect, image-charge correction: 2 s on 4 vCPUs (AMD EPYC).", "HSE06 ΔSCF core-level binding energy from a ground state and a spin-polarised core-hole run, 2 runs (72 atoms, 9 k-points): 13 to 35 min each on 32 vCPUs (AMD EPYC).", "r²SCAN single point (9 atoms, 72 k-points): 6 s on 4 vCPUs (Intel Xeon).", "r²SCAN ΔSCF core-level binding energy from a ground state and a spin-polarised core-hole run, 2 runs (72 atoms, 9 k-points): 69 s each on 16 vCPUs (AMD EPYC).", "Together these used 26 vCPU-hours."]}}